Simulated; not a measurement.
{"formula": "RbPu4O12", "space_group": "C2/m", "property": "effective masses", "method": {"name": "r²SCAN without spin–orbit coupling or phonons, as the bare bands' conductivity masses, averaged over each edge's carriers at 300 K", "program": "The DFT code and BoltzTraP2 26.3.1"}, "notes": ["A carrier's mass is the harmonic mean over directions.", "The distance to the next band is the least at one k-point, among the states within 0.1 eV of the edge.", "A density-of-states mass is that of one band with both spins which would hold as many carriers.", "The moments are held in their order, which a real crystal may have lost at 300 K. Another order, even of nearly the same energy, can halve or double a heavy mass.", "The calculated cell is nearly 4 copies of a smaller one. That folds the bands, so the next band can be the same one, brought from another wavevector.", "In reality an actinide's 5f bands are much changed by spin–orbit coupling and by correlation, which are left out, so the figures for any edge that is made of them are only a rough guide.", "The remaining notes are on the crystal's structure and ground state.", "A partly filled 5f shell has several states in r²SCAN, and a calculation can end in one that is up to 0.1 eV per atom above the lowest, with another gap and another ranking of the magnetic orders. An order of the 5f electrons can distort a crystal far more here than it really does: in our tests it strained a cubic one by 3.5%.", "r²SCAN puts the filled 5f levels of plutonium too high and the empty ones too low, so the real gap may be much wider than r²SCAN's, as it was by 1.5 to 2 eV in our tests of three dioxides.", "r²SCAN can choose the wrong magnetic order, or give one to a crystal that really has none."], "caution": "Some of these results are doubtful; see the notes after them.", "values": {"electron_mass_mₑ": 2.4, "electron_masses_by_direction_mₑ": {"at 15° from a": 1.4, "at 15° from the normal to the ab plane": 2.9, "along b": 4.5}, "electron_density_of_states_mass_mₑ": 1.6, "effective_density_of_conduction_states_at_300_K_per_cm3": 5.3e+19, "distance_to_the_next_conduction_band_of_its_spin_eV": 0.32, "distance_to_the_conduction_bottom_of_the_other_spin_eV": 0.88, "hole_mass_mₑ": 3.8, "hole_masses_by_direction_mₑ": {"at 13° from c": 2.3, "along b": 4.4, "at 13° from the normal to the bc plane": 7.6}, "hole_density_of_states_mass_mₑ": 3.4, "effective_density_of_valence_states_at_300_K_per_cm3": 1.6e+20, "distance_to_the_next_valence_band_of_its_spin_eV": 0.24, "distance_to_the_valence_top_of_the_other_spin_eV": 1.16}, "structure": {"cell": {"a": 8.427, "b": 11.804, "c": 7.32, "beta": 124.54}, "sites": [["Rb", "2a", 0, 0, 0], ["Pu", "2c", 0, 0, 0.5], ["Pu", "2d", 0, 0.5, 0.5], ["Pu", "4e", 0.25, 0.25, 0], ["O", "4g", 0, 0.2477, 0], ["O", "4i", 0.2793, 0, 0.4904], ["O", "8j", 0.1039, 0.1157, 0.7268], ["O", "8j", 0.1447, 0.3662, 0.7906]], "relaxed_in": "r²SCAN", "starting_structure": "a calculated one from the Alexandria database"}, "ground_state": {"method": "r²SCAN", "program": "dft", "energy_above_hull_meV_per_atom": 115, "magnetic_order": "ferromagnetic"}, "notes_on_the_results": {"notes": ["The gap of these bands, 0.21 eV, is well under HSE06's, 1.56, so their edges may be other states than the real ones, or have other shapes.", "The remaining notes are on the crystal's structure and ground state.", "The crystal's relaxation began in space group Im-3m with 17 atoms in the primitive cell, and didn't keep that symmetry.", "The ground state's moments on plutonium are the spins alone, without the orbital moments that spin–orbit coupling brings. The real moments on plutonium, and their order, may be quite different, or they may vanish."], "on_the_method": {"known_error": "We have no test on magnets or on bands as narrow as its holes', whose masses depend strongly on the functional, and whose real carriers often hop as small polarons."}}, "run_times": {"this_property": ["r²SCAN single point with band energies, 6 runs (17 atoms, 6×6×6 k-mesh, spin-polarised): from 96 s (bands at 320 k-points) to 3.7 min (bands at 286 k-points) on 16 vCPUs, summing to 17 min.", "BoltzTraP2, band interpolation and Boltzmann transport (17 atoms, 4 bands, 556 irreducible k-points): 6 s on 4 vCPUs (AMD EPYC).", "Together these used 4.7 vCPU-hours."]}}